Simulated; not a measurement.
{"series": "on several surfaces: HCOOH replaces a surface OH with O₂CH, releasing H₂O", "what_changes": "the surface", "about": "These values are gathered from the members' own records, and the series may have further members that aren't given here. A pair of members is compared in the methods that have both. The methods disagree on it if two put it in opposite orders, each by more than any stated margin, and it's otherwise too close to tell if one is within that margin. Signs are counted likewise. A percentage is null where the mean size is within the margin. Agreement between methods doesn't show that they're right.", "quantities": [{"quantity": "the largest rise on the whole way from the reactants to the products, any desorption included, in eV"}, {"quantity": "the adsorption energy, in eV", "methods_and_checks": ["Plane-wave PAW DFT on slabs in the DFT code, with no zero-point terms. A learned potential proposed the structures, r²SCAN+rVV10 converged them, and any other method is a single point on those. This sort of step hasn't been checked against measurements. Where 17 of our saddles' energies from the gas were set against experiments, mostly for small molecules on silicon and metals, r²SCAN+rVV10 was off by 0.38 eV on average (70% of their mean size), and too low in 16. On the same structures the error was 0.30 eV (55%) in rev-vdW-DF2, 0.28 eV (51%) in RPBE. RPBE has no dispersion term, so can put a state that dispersion binds, as it does a large adsorbed molecule, far too high. The methods' agreement is therefore also counted without it."], "members": [{"member": "hydroxylated anatase TiO₂(001), with 4.7 terminal OH per nm²", "note": "Its own record lists a doubt. Its path starts with one bond already parted, for which no saddle was located.", "r²SCAN+rVV10": -0.89, "HSE06-D3(BJ)": -0.88, "rev-vdW-DF2": -0.8, "RPBE": -0.33, "ωB97M-V": -0.78}, {"member": "hydroxylated bixbyite In₂O₃(111), with 3.4 bridging OH per nm²", "note": "Its own record lists a doubt. ", "r²SCAN+rVV10": -0.95, "HSE06-D3(BJ)": -0.9, "rev-vdW-DF2": -0.8, "RPBE": -0.27, "ωB97M-V": -0.87}, {"member": "hydroxylated rutile SnO₂(110), with 4.7 terminal OH and 4.7 bridging OH per nm²", "r²SCAN+rVV10": -0.77, "HSE06-D3(BJ)": -0.79, "rev-vdW-DF2": -0.64, "RPBE": -0.19, "ωB97M-V": -0.71}, {"member": "hydroxylated β-Ga₂O₃(010), with 5.8 terminal OH and 5.8 bridging OH per nm²", "r²SCAN+rVV10": -1.18, "HSE06-D3(BJ)": -1.04, "rev-vdW-DF2": -0.96, "RPBE": -0.14, "ωB97M-V": -1.07}], "agreement": {"margin": 0.03, "all methods but RPBE": {"on_each_member's_sign": {"agree": 4, "disagree": 0}, "on_each_pair's_order": {"agree": 5, "disagree": 0, "too_close_to_tell": 1}}, "all methods": {"on_each_member's_sign": {"agree": 4, "disagree": 0}, "on_each_pair's_order": {"agree": 2, "disagree": 4}}, "HSE06-D3(BJ) against r²SCAN+rVV10": {"on_each_member's_sign": {"agree": 4, "disagree": 0}, "on_each_pair's_order": {"agree": 5, "disagree": 0, "too_close_to_tell": 1}, "mean_difference": 0.045, "mean_absolute_difference_as_percent_of_the_mean_size": 5.8, "mean_absolute_difference_in_changes_between_members_as_percent_of_their_mean_size": 40.3}, "rev-vdW-DF2 against r²SCAN+rVV10": {"on_each_member's_sign": {"agree": 4, "disagree": 0}, "on_each_pair's_order": {"agree": 5, "disagree": 0, "too_close_to_tell": 1}, "mean_difference": 0.147, "mean_absolute_difference_as_percent_of_the_mean_size": 15.6, "mean_absolute_difference_in_changes_between_members_as_percent_of_their_mean_size": 31.8}, "ωB97M-V against r²SCAN+rVV10": {"on_each_member's_sign": {"agree": 4, "disagree": 0}, "on_each_pair's_order": {"agree": 6, "disagree": 0}, "mean_difference": 0.09, "mean_absolute_difference_as_percent_of_the_mean_size": 9.5, "mean_absolute_difference_in_changes_between_members_as_percent_of_their_mean_size": 14.0}, "RPBE against r²SCAN+rVV10": {"on_each_member's_sign": {"agree": 4, "disagree": 0}, "on_each_pair's_order": {"agree": 2, "disagree": 4}, "mean_difference": 0.715, "mean_absolute_difference_as_percent_of_the_mean_size": 75.5, "mean_absolute_difference_in_changes_between_members_as_percent_of_their_mean_size": 119.4}}}, {"quantity": "the reaction energy, in eV", "methods_and_checks": ["Plane-wave PAW DFT on slabs in the DFT code, with no zero-point terms. A learned potential proposed the structures, r²SCAN+rVV10 converged them, and any other method is a single point on those. This sort of step hasn't been checked against measurements. Where 17 of our saddles' energies from the gas were set against experiments, mostly for small molecules on silicon and metals, r²SCAN+rVV10 was off by 0.38 eV on average (70% of their mean size), and too low in 16. On the same structures the error was 0.30 eV (55%) in rev-vdW-DF2, 0.28 eV (51%) in RPBE. RPBE has no dispersion term, so can put a state that dispersion binds, as it does a large adsorbed molecule, far too high. The methods' agreement is therefore also counted without it."], "members": [{"member": "hydroxylated anatase TiO₂(001), with 4.7 terminal OH per nm²", "note": "Its own record lists a doubt.", "r²SCAN+rVV10": -0.03, "HSE06-D3(BJ)": 0.11, "rev-vdW-DF2": 0.1, "RPBE": 0.53, "ωB97M-V": -0.06}, {"member": "hydroxylated bixbyite In₂O₃(111), with 3.4 bridging OH per nm²", "note": "Its own record lists a doubt. ", "r²SCAN+rVV10": -0.97, "HSE06-D3(BJ)": -1.03, "rev-vdW-DF2": -0.78, "RPBE": -0.51, "ωB97M-V": -0.98}, {"member": "hydroxylated hexagonal La₂O₃(0001), with 10.0 OH per nm²", "note": "Its own record lists a doubt.", "r²SCAN+rVV10": -0.98, "HSE06-D3(BJ)": -1.01, "rev-vdW-DF2": -0.87, "RPBE": -0.57, "ωB97M-V": -1.0}, {"member": "hydroxylated rutile SnO₂(110), with 4.7 terminal OH and 4.7 bridging OH per nm²", "r²SCAN+rVV10": -0.19, "HSE06-D3(BJ)": -0.24, "rev-vdW-DF2": -0.1, "RPBE": 0.09, "ωB97M-V": -0.21}, {"member": "hydroxylated wurtzite ZnO(0001), with 5.6 bridging OH per nm²", "note": "Its own record lists a doubt.", "r²SCAN+rVV10": -1.05, "HSE06-D3(BJ)": -1.13, "rev-vdW-DF2": -0.93, "RPBE": -0.73, "ωB97M-V": -1.05}, {"member": "hydroxylated β-Ga₂O₃(010), with 5.8 terminal OH and 5.8 bridging OH per nm²", "r²SCAN+rVV10": -0.57, "HSE06-D3(BJ)": -0.51, "rev-vdW-DF2": -0.46, "RPBE": -0.24, "ωB97M-V": -0.6}], "agreement": {"margin": 0.03, "all methods but RPBE": {"on_each_member's_sign": {"agree": 5, "disagree": 1}, "on_each_pair's_order": {"agree": 14, "disagree": 0, "too_close_to_tell": 1}}, "all methods": {"on_each_member's_sign": {"agree": 4, "disagree": 2}, "on_each_pair's_order": {"agree": 14, "disagree": 0, "too_close_to_tell": 1}}, "HSE06-D3(BJ) against r²SCAN+rVV10": {"on_each_member's_sign": {"agree": 5, "disagree": 0, "too_close_to_tell": 1}, "on_each_pair's_order": {"agree": 14, "disagree": 0, "too_close_to_tell": 1}, "mean_difference": -0.00333, "mean_absolute_difference_as_percent_of_the_mean_size": 11.1, "mean_absolute_difference_in_changes_between_members_as_percent_of_their_mean_size": 18.8}, "rev-vdW-DF2 against r²SCAN+rVV10": {"on_each_member's_sign": {"agree": 5, "disagree": 0, "too_close_to_tell": 1}, "on_each_pair's_order": {"agree": 14, "disagree": 0, "too_close_to_tell": 1}, "mean_difference": 0.125, "mean_absolute_difference_as_percent_of_the_mean_size": 19.8, "mean_absolute_difference_in_changes_between_members_as_percent_of_their_mean_size": 7.2}, "ωB97M-V against r²SCAN+rVV10": {"on_each_member's_sign": {"agree": 5, "disagree": 0, "too_close_to_tell": 1}, "on_each_pair's_order": {"agree": 14, "disagree": 0, "too_close_to_tell": 1}, "mean_difference": -0.0183, "mean_absolute_difference_as_percent_of_the_mean_size": 2.9, "mean_absolute_difference_in_changes_between_members_as_percent_of_their_mean_size": 2.7}, "RPBE against r²SCAN+rVV10": {"on_each_member's_sign": {"agree": 4, "disagree": 1, "too_close_to_tell": 1}, "on_each_pair's_order": {"agree": 14, "disagree": 0, "too_close_to_tell": 1}, "mean_difference": 0.393, "mean_absolute_difference_as_percent_of_the_mean_size": 62.3, "mean_absolute_difference_in_changes_between_members_as_percent_of_their_mean_size": 24.1}}}]}